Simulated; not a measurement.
{"series": "cyclo[C(CCH2)CHCHCHCH]*, on the clean faces of conductors", "what_changes": "the face", "about": "These values are gathered from the members' own records, and the series may have further members that aren't given here. A pair of members is compared in the methods that have both. The methods disagree on it if two put it in opposite orders, each by more than any stated margin, and it's otherwise too close to tell if one is within that margin. Signs are counted likewise. A percentage is null where the mean size is within the margin. Agreement between methods doesn't show that they're right.", "quantities": [{"quantity": "the energy of cyclo[C(CCH2)CHCHCHCH](g) → cyclo[C(CCH2)CHCHCHCH]*, in eV", "methods_and_checks": ["Plane-wave PAW DFT. rev-vdW-DF2 made the structures and vibrations, from starts that learned potentials proposed, and r²SCAN+rVV10, optB88-vdW and RPBE are single points on those structures. optB88-vdW is close kin to rev-vdW-DF2, so their agreement shows little, and RPBE has no dispersion, so it binds large fragments too weakly. A star marks what is adsorbed. Each fragment is alone in its cell on a clean face, where a film that grows is crowded and rough. Energies are electronic, with no zero-point energy unless they say so. Against 9 binding energies of H, O and small molecules on Ru, Rh and Ir, derived from measurements, the mean absolute error was 0.33 eV (29% of the mean size) in rev-vdW-DF2, 0.49 (43%) in r²SCAN+rVV10, 0.33 (29%) in optB88-vdW and 0.29 (25%) in RPBE. In rev-vdW-DF2, all of them were too strong. RPBE's error is mostly that of NH₃ and two alkanes, which it binds too weakly or not at all. In rev-vdW-DF2, 7 differences between them of over 0.2 eV (0.61 on average) were 25% off, and 100% had the right sign. So rev-vdW-DF2 missed our pass mark (0.2 eV and 25%, with differences under 50% off and 85% right in sign). Trends between faces are barely tested. No measured case had a halogen, a precursor or a large ligand, or was on Mo or a compound."], "members": [{"member": "CoSi₂(110)", "rev-vdW-DF2": -2.97, "r²SCAN+rVV10": -3.4, "optB88-vdW": -2.82, "RPBE": -1.23}, {"member": "CsCl-type RuSi(110)", "rev-vdW-DF2": -2.6, "r²SCAN+rVV10": -2.88, "optB88-vdW": -2.35, "RPBE": -0.62}, {"member": "IrAl(110)", "rev-vdW-DF2": -3.07, "r²SCAN+rVV10": -3.54, "optB88-vdW": -2.74, "RPBE": -1.29}, {"member": "δ-Ni₂Si(100)", "rev-vdW-DF2": -3.0, "r²SCAN+rVV10": -3.34, "optB88-vdW": -2.8, "RPBE": -1.36}], "agreement": {"margin": 0.05, "all methods but RPBE": {"on_each_member's_sign": {"agree": 4, "disagree": 0}, "on_each_pair's_order": {"agree": 3, "disagree": 2, "too_close_to_tell": 1}}, "all methods": {"on_each_member's_sign": {"agree": 4, "disagree": 0}, "on_each_pair's_order": {"agree": 3, "disagree": 3}}, "r²SCAN+rVV10 against rev-vdW-DF2": {"on_each_member's_sign": {"agree": 4, "disagree": 0}, "on_each_pair's_order": {"agree": 5, "disagree": 0, "too_close_to_tell": 1}, "mean_difference": -0.38, "mean_absolute_difference_as_percent_of_the_mean_size": 13.1, "mean_absolute_difference_in_changes_between_members_as_percent_of_their_mean_size": 45.8}, "optB88-vdW against rev-vdW-DF2": {"on_each_member's_sign": {"agree": 4, "disagree": 0}, "on_each_pair's_order": {"agree": 3, "disagree": 2, "too_close_to_tell": 1}, "mean_difference": 0.233, "mean_absolute_difference_as_percent_of_the_mean_size": 8.0, "mean_absolute_difference_in_changes_between_members_as_percent_of_their_mean_size": 41.0}, "RPBE against rev-vdW-DF2": {"on_each_member's_sign": {"agree": 4, "disagree": 0}, "on_each_pair's_order": {"agree": 4, "disagree": 1, "too_close_to_tell": 1}, "mean_difference": 1.78, "mean_absolute_difference_as_percent_of_the_mean_size": 61.3, "mean_absolute_difference_in_changes_between_members_as_percent_of_their_mean_size": 73.6}}}]}